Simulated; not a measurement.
{"property": "binding energies and charge levels of a defect pair", "host": "α-Al₂O₃", "formula": "Al2O3", "space_group": "R-3c", "defect": "Ca on a site of Al next to Y on a site of Al", "symbol": "Ca_Al–Y_Al", "method": "The defects' values and the gaps are calculated by DFT, and not measured. The main ones are the hybrid HSE06's, with PBE0's and r²SCAN's beside them where those were obtained. The program is the DFT code, a plane-wave PAW code, at 420 eV, with one mean-value k-point in each supercell. In every functional the cell is held at r²SCAN's lattice, and the host's sites and the distances between them are r²SCAN's. At each charge r²SCAN relaxed many starts in the small cell (sites, bonds made or broken, spins and random moves), and the best of those in the main cell. HSE06 then relaxed the best few at the charges that might be stable, with further starts where a carrier might settle on one atom. PBE0, whose gap is wider, relaxed HSE06's lowest states again. Charged cells have Kumagai and Oba's correction (Phys. Rev. B 89, 195205), by our own code, with the static permittivity. Band edges are the perfect crystal's in the same functional, a hybrid's from a coarse mesh plus r²SCAN's change to a fine one, and they aren't shifted to the measured gap. As a check of the size, r²SCAN's lowest structures were relaxed again in the large cell. There is no spin–orbit coupling, dispersion term or vibrational energy. Each run's spin is collinear and fixed. Open shells with no net spin were tried only on dangling bonds in a covalent crystal, or where some moments had turned over by themselves. Holes on separate anions were mostly tried only with parallel spins, so their net spin is undecided.", "known_error": "Against 60 measured levels of pairs, most of them in Si and none a deep one in an oxide, this method's HSE06 missed by 0.09 eV on average and by at most 0.42, so close levels or spins may be in the wrong order, and 14 of the 60 came out metastable or at or beyond a band's edge. Against 18 measured binding energies HSE06 missed by 0.21 eV on average and by at most 0.74, nearly always binding too strongly. Other functionals' values weren't checked against measurements. Levels in wide-gap oxides and nitrides are probably less sure, since they move with the share of exact exchange. The large cell moved about 95% of r²SCAN's levels and bindings by 0.09 eV or less, though it tends to move a layered host's further. Searching 61 defects again, with three times the random moves, found a lower state in HSE06 for 5 of them, by 0.2 to 0.5 eV, and at 7 of 183 stable charges.", "definitions": "The two parts are nearest neighbours of their kinds of site, and an interstitial lies beside its partner or on an atom beside it. A binding energy is the separate parts' energy less the pair's, so it's positive where they attract. At a fixed charge the parts share it in the cheapest way that their counted states allow, which may leave a hole (h⁺) or an electron (e⁻) to the crystal. At a given Fermi level each has its own stable charge, and electrons come and go at that level. A neutral defect is the lowest of its neutral state and its charged ones with their carriers given to the crystal, at the band's edge or self-trapped. Each charge has the lowest sites, shape and spin that were found for it, so a level may join states on unlike sites. Levels are thermodynamic. Stable charges, structures and unlabelled values are HSE06's. A level at or just beyond an edge is of a localised state, and may lie inside the real gap, above all where HSE06's is too narrow. Another functional's values are for the same charges, from its own valence band, and may lie outside its own gap. They're left out where no such state was obtained in it, or its lowest isn't counted. A state isn't counted if a carrier has over 30% of its weight spread on the far half of the atoms, so shallow, hydrogen-like levels are missing, and such a donor or acceptor shows as charged across the gap. Nor is one in which the host breaks down at an extreme charge, by joining its anions with more holes than the parts bring or by further atoms leaving their sites, though most that have a milder charge's shape do count, as do most pairs with v_O at +2. Such states weren't searched in full. A state's energy is its cell's less the perfect cell's, with its electrons exchanged at the valence band's top and no reservoir for its atoms. Its nearest atoms are in Å from its middle. An atom's moment is the spin in its share of the cell, which can be a neighbour's dangling bond's. A small v is a vacancy.", "notes_with_values_in_HSE06_unless_they_name_another_method": ["Some of these results are doubtful; see the notes after them."], "band_gap_eV": {"HSE06": 8.11, "PBE0": 8.86, "r2SCAN": 7.14}, "binding_energies": {"at_fixed_charge": [{"reaction": "Ca_Al(+1) + Y_Al(+1) → Ca_Al–Y_Al(+2)", "binding_eV": {"HSE06": 0.06, "PBE0": 0.06, "r2SCAN": 0.06, "r2SCAN_in_the_large_cell": 0.11}}, {"reaction": "Ca_Al(+1) + Y_Al(0) → Ca_Al–Y_Al(+1)", "binding_eV": {"HSE06": 0.15, "PBE0": 0.15, "r2SCAN": 0.23, "r2SCAN_in_the_large_cell": 0.26}}, {"reaction": "Ca_Al(0) + Y_Al(0) → Ca_Al–Y_Al(0)", "binding_eV": {"HSE06": 0.26, "PBE0": 0.26, "r2SCAN": 0.29, "r2SCAN_in_the_large_cell": 0.33}}, {"reaction": "Ca_Al(-1) + Y_Al(0) → Ca_Al–Y_Al(-1)", "binding_eV": {"HSE06": 0.07, "PBE0": 0.07, "r2SCAN": 0.09, "r2SCAN_in_the_large_cell": 0.11}}], "by_fermi_level_in_HSE06": [{"fermi_level": "the valence band's top", "reaction": "Ca_Al(+2) + Y_Al(+1) + e⁻ → Ca_Al–Y_Al(+2)", "doubt": "Undecided, since in HSE06 it would move by +1.4 eV with the rearranged states that aren't counted.", "binding_eV": {"HSE06": -0.19}}, {"fermi_level": "mid-gap", "reaction": "Ca_Al(-1) + Y_Al(0) → Ca_Al–Y_Al(-1)", "binding_eV": {"HSE06": 0.07}}, {"fermi_level": "the conduction band's bottom", "reaction": "Ca_Al(-1) + Y_Al(0) → Ca_Al–Y_Al(-1)", "binding_eV": {"HSE06": 0.07}}], "between_neutral_defects_in_HSE06": {"binding_eV": {"HSE06": 0.26}, "with_their_carriers_in_the_crystal": []}, "further_apart_in_r2SCAN": {"charge": -1, "about": "Some pairings beyond nearest neighbours, on the nearest pair's kinds of site, each relaxed once at its spin, with no search. A negative energy means that it's bound more strongly.", "pairings": [{"sites_apart_Å": 3.85, "energy_above_the_nearest_pair_eV": {"r2SCAN": 0.22}}]}}, "stable_charges_in_HSE06": [2, 1, 0, -1], "charge_transition_levels": [{"transition": "(+2/+1)", "above_valence_band_eV": {"HSE06": 0.31, "PBE0": 0.7, "r2SCAN": -0.24, "r2SCAN_in_the_large_cell": -0.22}, "below_conduction_band_in_HSE06_eV": 7.79}, {"transition": "(+1/0)", "above_valence_band_eV": {"HSE06": 0.53, "PBE0": 0.91, "r2SCAN": 0.02, "r2SCAN_in_the_large_cell": 0.02}, "below_conduction_band_in_HSE06_eV": 7.58}, {"transition": "(0/-1)", "above_valence_band_eV": {"HSE06": 1.18, "PBE0": 1.56, "r2SCAN": 0.63, "r2SCAN_in_the_large_cell": 0.64}, "below_conduction_band_in_HSE06_eV": 6.93}], "parts_alone": {"Ca_Al": {"stable_charges_in_HSE06": [2, 1, 0, -1], "charge_transition_levels": [{"transition": "(+2/+1)", "above_valence_band_eV": {"HSE06": 0.24, "PBE0": 0.63, "r2SCAN": -0.27, "r2SCAN_in_the_large_cell": -0.23}, "below_conduction_band_in_HSE06_eV": 7.86}, {"transition": "(+1/0)", "above_valence_band_eV": {"HSE06": 0.64, "PBE0": 1.02, "r2SCAN": 0.08, "r2SCAN_in_the_large_cell": 0.08}, "below_conduction_band_in_HSE06_eV": 7.47}, {"transition": "(0/-1)", "above_valence_band_eV": {"HSE06": 0.99, "PBE0": 1.37, "r2SCAN": 0.43, "r2SCAN_in_the_large_cell": 0.43}, "below_conduction_band_in_HSE06_eV": 7.12}]}, "Y_Al": {"stable_charges_in_HSE06": [1, 0], "charge_transition_levels": [{"transition": "(+1/0)", "above_valence_band_eV": {"HSE06": 0.41, "PBE0": 0.79, "r2SCAN": -0.07, "r2SCAN_in_the_large_cell": -0.07}, "below_conduction_band_in_HSE06_eV": 7.7}], "levels_at_or_just_beyond_an_edge_in_HSE06": [{"transition": "(0/-1)", "above_valence_band_eV": {"HSE06": 8.36, "PBE0": 8.76, "r2SCAN": 7.53, "r2SCAN_in_the_large_cell": 7.52}, "below_conduction_band_in_HSE06_eV": -0.26, "below_conduction_band_in_PBE0_eV": 0.1}]}}, "states": [{"method": "HSE06", "charge": 3, "stable_for_fermi_levels_eV": null, "net_spin_μB": 4, "structure": "One Ca lies 0.48 Å from a 6-fold site of Al, with 8 O at 2.08 to 2.88 Å. One Y lies 0.38 Å from a 6-fold site of Al, with 8 O at 2.08 to 2.99 Å. Those two atoms are 3.55 Å apart. Its largest moments, in μB, are 0.65 on O, 0.59 on O, 0.51 on O, 0.51 on O, 0.40 on O and 0.39 on O.", "energy_eV": {"HSE06": -4587.426}, "of_which_Kumagai_Oba_correction_eV": 1.924}, {"method": "HSE06", "charge": 2, "stable_for_fermi_levels_eV": [0.0, 0.31], "net_spin_μB": 3, "structure": "One Ca lies 0.78 Å from a 6-fold site of Al, with 9 O at 2.05 to 2.85 Å. One Y lies 0.39 Å from a 6-fold site of Al, with 8 O at 2.07 to 2.97 Å. Those two atoms are 3.66 Å apart. Its largest moments, in μB, are 0.79 on O, 0.62 on O, 0.56 on O, 0.35 on O and 0.30 on O.", "energy_eV": {"HSE06": -4587.532}, "of_which_Kumagai_Oba_correction_eV": 1.063, "nearest_atoms": ["Ca 1.10 -0.71 1.28", "Y -1.10 0.71 -1.28", "O 3.15 -0.69 1.33", "O 0.29 1.19 1.29", "O -0.33 2.57 -0.79", "O -3.11 0.68 -0.78", "O -0.10 -2.44 1.46", "O 0.06 -1.00 -0.75", "O 0.36 0.71 -3.01", "O -1.95 -0.53 -3.01", "O -1.89 2.09 -3.00", "O 2.01 -1.92 -0.97", "O 1.94 0.84 -0.97", "O -2.00 -3.35 1.23"], "next_state_found": {"method": "HSE06", "higher_by_eV": {"HSE06": 0.07}, "net_spin_μB": 3, "structure": "One Ca lies 0.49 Å from a 6-fold site of Al, with 7 O at 2.07 to 2.86 Å. One Y lies 0.37 Å from a 6-fold site of Al, with 8 O at 2.06 to 3.02 Å. Those two atoms are 3.56 Å apart. Its largest moments, in μB, are 0.56 on O, 0.54 on O, 0.52 on O, 0.38 on O, 0.36 on O and 0.31 on O."}}, {"method": "HSE06", "charge": 1, "stable_for_fermi_levels_eV": [0.31, 0.53], "net_spin_μB": 2, "structure": "One Ca lies 0.47 Å from a 6-fold site of Al, with 6 O at 2.05 to 2.51 Å. One Y lies 0.36 Å from a 6-fold site of Al, with 8 O at 2.07 to 3.02 Å. Those two atoms are 3.51 Å apart. Its largest moments, in μB, are 0.65 on O, 0.50 on O, 0.40 on O and 0.22 on O.", "energy_eV": {"HSE06": -4587.217}, "of_which_Kumagai_Oba_correction_eV": 0.368, "nearest_atoms": ["Ca 1.14 -0.69 1.14", "Y -1.14 0.69 -1.14", "O 3.14 -0.75 1.55", "O 0.25 1.14 1.48", "O -0.35 2.53 -0.63", "O -3.14 0.64 -0.61", "O -0.08 -1.07 -0.67", "O -0.08 -2.41 1.61", "O 0.31 0.69 -2.89", "O -2.00 -0.56 -2.86", "O -1.93 2.07 -2.85", "O 1.86 0.68 -0.72", "O 2.00 -2.00 -0.81", "O -1.99 -3.36 1.42"]}, {"method": "HSE06", "charge": 0, "stable_for_fermi_levels_eV": [0.53, 1.18], "net_spin_μB": 1, "structure": "One Ca lies 0.41 Å from a 6-fold site of Al, with 6 O at 2.04 to 2.47 Å. One Y lies 0.36 Å from a 6-fold site of Al, with 8 O at 2.07 to 3.00 Å. Those two atoms are 3.48 Å apart. Its largest moments, in μB, are 0.62 on O and 0.27 on O.", "energy_eV": {"HSE06": -4586.687}, "of_which_Kumagai_Oba_correction_eV": 0, "nearest_atoms": ["Ca 1.17 -0.65 1.11", "Y -1.17 0.65 -1.11", "O 3.15 -0.79 1.59", "O 0.21 1.14 1.50", "O -3.17 0.63 -0.59", "O -0.39 2.50 -0.60", "O 0.05 -2.33 1.62", "O -0.09 -1.10 -0.67", "O 0.28 0.66 -2.87", "O -2.02 -0.58 -2.84", "O -1.96 2.04 -2.82", "O 1.84 0.68 -0.71", "O 1.97 -2.01 -0.79"], "next_state_found": {"method": "HSE06", "higher_by_eV": {"HSE06": 0.18}, "net_spin_μB": 1, "structure": "One Ca lies 0.31 Å from a 6-fold site of Al, with 6 O at 2.08 to 2.31 Å. One Y lies 0.33 Å from a 6-fold site of Al, with 8 O at 2.04 to 3.07 Å. Those two atoms are 3.53 Å apart. Its largest moments, in μB, are 0.46 on O and 0.45 on O."}}, {"method": "HSE06", "charge": -1, "stable_for_fermi_levels_eV": [1.18, 8.11], "net_spin_μB": 0, "structure": "One Ca lies on a 6-fold site of Al, with 6 O at 2.06 to 2.33 Å. One Y lies 0.32 Å from a 6-fold site of Al, with 8 O at 2.03 to 3.07 Å. Those two atoms are 3.47 Å apart.", "energy_eV": {"HSE06": -4585.509}, "of_which_Kumagai_Oba_correction_eV": -0.05, "nearest_atoms": ["Ca 1.18 -0.70 1.07", "Y -1.18 0.70 -1.07", "O -0.22 -1.04 -0.62", "O 3.15 -0.79 1.67", "O -3.17 0.61 -0.50", "O -0.35 2.52 -0.51", "O 0.06 -2.32 1.70", "O 0.26 1.11 1.61", "O 0.30 0.66 -2.79", "O -2.03 -0.58 -2.78", "O -1.94 2.06 -2.76", "O 1.86 0.70 -0.64", "O 2.05 -2.00 -0.66"], "next_state_found": {"method": "HSE06", "higher_by_eV": {"HSE06": 0.05}, "net_spin_μB": 0, "structure": "One Ca lies on a 6-fold site of Al, with 6 O at 2.07 to 2.29 Å. One Y lies 0.30 Å from a 6-fold site of Al, with 6 O at 2.06 to 2.32 Å. Those two atoms are 3.52 Å apart."}}, {"method": "HSE06", "charge": -2, "stable_for_fermi_levels_eV": null, "net_spin_μB": 1, "structure": "One Ca lies on a 6-fold site of Al, with 6 O at 2.08 to 2.33 Å. One Y lies 0.34 Å from a 6-fold site of Al, with 7 O at 2.06 to 3.04 Å. Those two atoms are 3.36 Å apart. Its largest moments, in μB, are 0.30 on Y and 0.11 on O.", "energy_eV": {"HSE06": -4576.866}, "of_which_Kumagai_Oba_correction_eV": 0.226}, {"method": "HSE06", "charge": -3, "stable_for_fermi_levels_eV": null, "net_spin_μB": 0, "structure": "One Ca lies on a 6-fold site of Al, with 6 O at 2.09 to 2.30 Å. One Y lies on a 6-fold site of Al, with 7 O at 2.08 to 3.03 Å. Those two atoms are 3.32 Å apart. Of the host's other atoms, these have drawn apart: Al–O from 1.97 to 2.68 Å and Al–O from 1.97 to 2.81 Å.", "energy_eV": {"HSE06": -4568.639}, "of_which_Kumagai_Oba_correction_eV": 0.826}], "search": {"charges_tried": [-3, -2, -1, 0, 1, 2, 3], "r2SCAN_relaxations_in_the_small_cell": 404, "r2SCAN_relaxations_in_the_main_cell": 44, "HSE06_relaxations": 32}, "host_crystal": {"lattice": "relaxed in r²SCAN", "primitive_cell_Å": ["-4.7587 0.0000 0.0000", "2.3794 -4.1212 0.0000", "-2.3794 1.3737 4.3315"], "atoms_Å": ["Al -4.7587 0.0000 1.9243", "Al 0.0000 -2.7474 2.4072", "Al -2.3794 -1.3737 0.2415", "Al -2.3794 -1.3737 4.0901", "O -3.3008 0.0000 3.2487", "O -1.4579 -2.7474 1.0829", "O -3.1083 -2.8586 3.2487", "O -1.6504 0.1112 1.0829", "O -0.7289 -1.2626 3.2487", "O -4.0298 -1.4849 1.0829"], "static_permittivity_in_r2SCAN_xx_yy_zz": [9.3, 9.3, 11.3], "supercells": {"small": {"atoms": 80, "nearest_image_Å": 9.5}, "main": {"atoms": 190, "nearest_image_Å": 12.7, "matrix": [[-2, -3, -1], [0, 2, -1], [3, 0, -1]], "k_point": [0.23, -0.23, -0.25]}, "large": {"atoms": 380, "nearest_image_Å": 16.1}}}, "notes_on_the_results": {"notes_with_values_in_HSE06_unless_they_name_another_method": ["Ca_Al–Y_Al(+3) has a state in which atoms of the host have joined or left their sites to take the further holes, which isn't counted. It would lie under the less positive charges for a Fermi level below 0.75 eV.", "Ca_Al(+2) has another spin within 0.1 eV, so its spin is undecided."]}, "run_times": ["search of many r²SCAN relaxations, four at a time, in the small cell, 9 runs (80 atoms): 514 to 1,121 s each on 16 vCPUs (AMD EPYC, Intel Xeon).", "r²SCAN relaxation, in the main cell, 46 runs: 32 to 367 s each on 8 vCPUs (AMD EPYC, Intel Xeon).", "HSE06 band edges, in the primitive cell (10 atoms): 9 s on 32 vCPUs (AMD EPYC).", "r²SCAN band edges, in the primitive cell, 2 runs (10 atoms): 8 to 29 s each on 32 vCPUs (AMD EPYC).", "HSE06 relaxation, in the main cell, 33 runs: 5 to 28 s each on one H100.", "r²SCAN relaxation, in the large cell: 32 s on 32 vCPUs (AMD EPYC).", "r²SCAN relaxation, in the large cell, 5 runs: 5 to 11 s each on one H100.", "PBE0 relaxation, in the main cell, 6 runs: 5 to 10 s each on one H100.", "PBE0 band edges, in the primitive cell (10 atoms): 10 s on 32 vCPUs (AMD EPYC)."]}